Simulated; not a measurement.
{"formula": "Hf3SiO8", "space_group": "I-42m", "property": "Seebeck coefficient against doping and temperature", "of": {"carriers": "electrons"}, "method": {"name": "Boltzmann equation at a constant relaxation time, on r²SCAN's bands with spin–orbit coupling", "program": "The DFT code and BoltzTraP2 26.3.1"}, "notes": ["BoltzTraP2 interpolated the bands from 136 k-points that symmetry leaves distinct, and misses further points near the edges by about 1 meV.", "Each mass is that of one parabolic band with as many electrons and the same conductivity or Seebeck coefficient.", "The values without an axis are for grains of all orientations side by side.", "While one sign of carrier conducts, the coefficient depends on how the relaxation time changes with energy, and not on its length. The second set of values has scattering in proportion to the density of states, which in doped crystals missed measurements by more, nearly always falling short, and sometimes had the wrong sign.", "Doping only moves the Fermi level in the static crystal's bands, which is crude at 10²¹ per cm³. Phonon drag and polarons are left out, and whether the crystal can be so doped or so heated isn't calculated.", "The remaining notes are on the crystal's structure and ground state.", "The gap in r²SCAN is typically 20 to 30% too narrow, by our tests."], "caution": "Some of these results are doubtful; see the notes after them.", "structure": {"cell": {"a": 4.934, "c": 10.405}, "sites": [["Hf", "2a", 0, 0, 0], ["Hf", "4d", 0, 0.5, 0.25], ["Si", "2b", 0, 0, 0.5], ["O", "8i", 0.19, 0.19, 0.1614], ["O", "8i", 0.2026, 0.2026, 0.4162]], "relaxed_in": "r²SCAN", "starting_structure": "an ordered model of a disordered alloy, made by putting other elements into a structure from the Materials Project or the Crystallography Open Database and relaxing it with the learned potential PET-OMat"}, "values": {"net_doping_per_cm3": [1e+18, 1e+19, 1e+20, 1e+21], "seebeck_coefficient_microvolt_per_K": {"300 K": [-664, -467, -276, -133], "600 K": [-787, -589, -392, -207], "900 K": [-837, -639, -441, -246]}, "seebeck_coefficient_with_scattering_by_density_of_states_microvolt_per_K": {"300 K": [-578, -380, -188, -27], "600 K": [-694, -496, -299, -118], "900 K": [-768, -570, -372, -185]}, "seebeck_coefficient_by_axis_microvolt_per_K": {"a": {"300 K": [-666, -469, -278, -132], "600 K": [-786, -588, -391, -205], "900 K": [-835, -637, -439, -244]}, "c": {"300 K": [-645, -448, -259, -142], "600 K": [-797, -599, -403, -223], "900 K": [-855, -656, -459, -266]}}, "conductivity_over_relaxation_time_1e18_per_ohm_m_s": {"300 K": [0.015, 0.15, 1.4, 11], "600 K": [0.009, 0.09, 0.89, 7.9], "900 K": [0.0065, 0.065, 0.64, 6.0]}, "conductivity_over_relaxation_time_by_axis_1e18_per_ohm_m_s": {"a": {"300 K": [0.02, 0.2, 2.0, 16], "600 K": [0.012, 0.12, 1.2, 11], "900 K": [0.0088, 0.088, 0.87, 8.1]}, "c": {"300 K": [0.0041, 0.041, 0.39, 2.7], "600 K": [0.0025, 0.025, 0.24, 2.2], "900 K": [0.0019, 0.019, 0.19, 1.8]}}, "fermi_level_above_the_conduction_band_bottom_eV": {"300 K": [-0.13, -0.07, -0.01, 0.08], "600 K": [-0.35, -0.23, -0.11, 0.02], "900 K": [-0.58, -0.41, -0.23, -0.04]}, "conductivity_mass_in_electron_masses": {"300 K": [1.9, 1.9, 2.0, 2.5], "600 K": [3.1, 3.1, 3.2, 3.6], "900 K": [4.3, 4.3, 4.4, 4.7]}, "seebeck_mass_in_electron_masses": {"300 K": [3.8, 3.8, 3.9, 5.2], "600 K": [4.9, 4.9, 4.9, 5.1], "900 K": [4.8, 4.8, 4.8, 4.7]}, "highest_power_factor_over_relaxation_time_1e10_W_per_m_K2_s": {"300 K": 20, "600 K": 34, "900 K": 36}, "doping_at_that_power_factor_per_cm3": {"300 K": 1e+21, "600 K": 1e+21, "900 K": 1e+21}, "seebeck_coefficient_at_that_power_factor_microvolt_per_K": {"300 K": -133, "600 K": -207, "900 K": -246}, "gap_of_these_bands_eV": 5.14}, "ground_state": {"method": "r²SCAN", "program": "dft", "energy_above_hull_meV_per_atom": 58, "magnetic_order": "none"}, "notes_on_the_results": {"notes": ["The bands have a gap of 5.14 eV, against a gap of 5.15 eV without spin–orbit coupling.", "Within 0.3 eV of their bottom, the conduction bands have minima at the zone-boundary point k = (0.5, 0.5, 0) (2 valleys), at the zone-boundary point k = (0.5, 0.5, 0.5) (2 valleys, 0.06 eV higher), at a point near k = (0.52, 0, 0) (4 valleys, with one spin, 0.09 eV higher) and at a point near k = (0.58, 0, 0.01) (4 valleys, with one spin, 0.10 eV higher). Here k is in the reciprocal axes of the conventional cell. Valleys with a barrier of under 15 meV between them count as one. Where the coupling parts the spins, a valley that is named for a point may lie beside it.", "The highest power factor is sought among the dopings of 10¹⁷ to 10²¹ per cm³ that give the coefficient the carriers' own sign, and leave the Fermi level within 0.5 eV of the gap. At 300, 600 and 900 K it is still rising at one of those limits."], "on_the_method": {"known_error": "In our only tests with gaps over 1 eV in r²SCAN, on three oxides and TiCoSb, whose gaps reach 2.2 eV, it fell short of all 14 measured coefficients, typically by a third."}}, "run_times": {"this_property": ["r²SCAN+SOC single point with band energies, 2 runs (12 atoms, 75 k-points): 17 s (bands at 38 k-points) and 37 s (bands at 138 k-points) on 16 vCPUs.", "BoltzTraP2, band interpolation and Boltzmann transport (12 atoms, 22 bands, 136 irreducible k-points): 13 s on 4 vCPUs (AMD EPYC).", "BoltzTraP2, band interpolation and search for valleys (12 atoms, 22 bands, 136 irreducible k-points): 3 s on 4 vCPUs (AMD EPYC).", "Together these used 15 vCPU-minutes."]}}